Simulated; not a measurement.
{"step": "Ir(acac)(CO)2* → Ir(CO)2* + acac*", "abbreviations": {"acac": "acetylacetonate, C5H7O2"}, "face": "Ir(211)", "about": "Part of a network of reactions for the thermal atomic layer deposition of Ir on itself. The slab was cut from the crystal at rev-vdW-DF2's lattice (a = 3.859 Å), and is 8.5 Å thick, with its lowest 50% of atoms held. It has (111) terraces three atoms wide, between (100) steps. In rev-vdW-DF2's tests of this slab with Cl, CO and an adatom, a finer k-mesh than the energies' moved an energy of adsorption by up to 0.008 eV (0.4%), a wider cell (where the site was the same) by 0.009 eV (0.5%), and more held layers by 0.02 eV (1.2%), where the percentages are of those energies' mean size.", "method": "Plane-wave PAW DFT in our DFT code. rev-vdW-DF2 made the structures and vibrations, from starts that learned potentials proposed, and r²SCAN+rVV10, optB88-vdW and RPBE are single points on those structures. optB88-vdW is close kin to rev-vdW-DF2, so their agreement shows little, and RPBE has no dispersion, so it binds large fragments too weakly. A star marks what is adsorbed. Each fragment is alone in its cell on a clean face, where a film that grows is crowded and rough. Energies are electronic, with no zero-point energy unless they say so. The slab is Ir120, with its lowest 60 atoms held, in a cell of 1.82 nm² by 27.5 Å, with a dipole correction. Its k-mesh is 2×2 shifted for structures and 2×2 shifted for energies, which are extrapolated from a Gaussian smearing of 0.2 eV. Each energy had a search for lower electronic states. rev-vdW-DF2's also tested for a magnet, and the other methods have spin only where it found one. Wavenumbers are with the slab held still, so by the reduced mass the stretch of a bond to one of its atoms is too low, by up to about half where that atom is much the lighter. Reactants and products are each at their lowest found, and apart, from runs that aren't among those timed here. For a metal complex that any cycle doses, a whole silane, H2, O2, O3 and N2O, that is only among the forms in which it lands from the gas. Free molecules and solids were relaxed in rev-vdW-DF2 too, in cells and meshes of their own, and each method has one cutoff for them and the slab. Atoms count as bonded within 1.22 times the sum of their covalent radii plus 0.1 Å, and hollows of different stacking aren't told apart.", "search": "The learned potential PET-MAD began 32 scans, and refined the lowest, which it also tried at 24 other places. Another learned potential climbed from 32 copies of the lowest tops. DFT tried 2 of the lowest paths, and a lower one may exist. Moves between sites and conformers are taken to be faster than the step. One calculator jumped between all these structures, which is the likely cause of any warning on its trajectory's energy.", "known_errors": ["Against 15 barriers of small molecules on Ru, Rh, Ir and NiAl, derived from measurements (three are those of functionals that match molecular beams, one of them RPBE), the mean absolute error was 0.41 eV (46% of the mean size) in rev-vdW-DF2, 0.50 (55%) in r²SCAN+rVV10, 0.35 (39%) in optB88-vdW and 0.16 (18%) in RPBE. On average rev-vdW-DF2 put the 7 from the gas 0.56 eV (77%) too low, the 5 splittings on the surface 0.29 eV (31%) too low and the 3 recombinations 0.28 eV (22%) too high. In rev-vdW-DF2, 29 differences between them of over 0.2 eV (0.87 on average) were 58% off, and 86% had the right sign. So rev-vdW-DF2 missed our pass mark (0.2 eV and 25%, with differences under 50% off and 85% right in sign). RPBE met it. Trends between faces are barely tested. No measured case had a halogen, a precursor or a large ligand, or was on Mo or a silicide.", "In all 26 whole reactions that were checked against tabulated enthalpies (of metal halides, carbonyls and RuO₄), all four methods put the way from the gaseous precursor to the film too far uphill, by a mean 1.6 to 1.9 eV a molecule (47% to 57% of the mean size). Their spread doesn't show this error, and how it's shared among the steps is unknown.", "A random 162 steps were searched again on PET-MAD alone, about three times as hard and from another seed. In rev-vdW-DF2 its top was over 0.1 eV lower (about 14% of a typical barrier) in 24, and that much higher in 11. Only 10 of the lower ones were converged saddles that lead to the products, and those were at most 0.5 eV lower.", "As a test of the program alone, VASP made r²SCAN+rVV10 single points on the same structures for 1099 steps of smaller fragments without spin. Its barriers differed from our DFT code's by a mean 0.004 eV (0.6% of their mean size), and by at most 0.03."], "outcome": "The top is a saddle that was converged on DFT's forces, with a negative curvature along its mode. DFT relaxations from its two sides gave the structures before and after it. Those could stop at 0.05 eV/Å, so either may be a shelf and no true minimum.", "top_above_the_reactants_eV": {"rev-vdW-DF2": 0.06, "r²SCAN+rVV10": 0.1, "optB88-vdW": 0.04, "RPBE": -0.08, "range": "0.18 eV, of values near zero (0.06 eV without RPBE)"}, "top_above_the_free_molecule_eV": {"rev-vdW-DF2": -4.3, "r²SCAN+rVV10": -4.99, "optB88-vdW": -4.21, "RPBE": -2.05, "range": "2.94 eV, 76% of their mean size (0.78 eV without RPBE)", "signs": "agree"}, "reaction_energy_eV": {"rev-vdW-DF2": -0.71, "r²SCAN+rVV10": -0.69, "optB88-vdW": -0.63, "RPBE": -1.01, "range": "0.38 eV, 50% of their mean size (0.08 eV without RPBE)", "signs": "agree"}, "rates": {"about": "By transition-state theory, at kT/h over the highest in free energy of the top and the two sides, with no tunnelling, diffusion or count of equivalent paths. Where two fragments meet, a constant is per site, and is to be multiplied by both coverages. The adsorbate's atoms vibrate harmonically on a rigid slab, with imaginary modes and those under 50 cm⁻¹ raised to that, which understates the entropy of what is loosely bound.", "°C": [200, 300, 400], "forward": {"rev-vdW-DF2_zero_point_change_to_the_top_eV": -0.01, "rev-vdW-DF2_prefactor_over_the_top_at_300_°C_per_s": "7.1e+12", "log10_rate_constant_per_s": {"rev-vdW-DF2": [12.4, 12.5, 12.5], "r²SCAN+rVV10": [11.9, 12.1, 12.2], "optB88-vdW": [12.6, 12.7, 12.7], "RPBE": [13.0, 13.1, 13.1], "range": [1.1, 1.0, 0.9], "range_without_RPBE": [0.7, 0.6, 0.5]}}, "backward": {"rev-vdW-DF2_zero_point_change_to_the_top_eV": -0.02, "rev-vdW-DF2_prefactor_over_the_top_at_300_°C_per_s": "1.0e+13", "log10_rate_constant_per_s": {"rev-vdW-DF2": [5.0, 6.4, 7.4], "r²SCAN+rVV10": [4.8, 6.2, 7.3], "optB88-vdW": [6.0, 7.3, 8.2], "RPBE": [2.4, 4.4, 5.8], "range": [3.6, 2.9, 2.4], "range_without_RPBE": [1.2, 1.1, 0.9]}}, "from_the_gas": {"about": "Of an ideal gas that is trapped at every collision, and then either leaves or takes this step, on 15 sites a nm².", "collisions_per_site_and_s_at_10_Pa": [4300.0, 3900.0, 3600.0], "log10_chance_per_collision": {"rev-vdW-DF2": [0.0, 0.0, 0.0], "r²SCAN+rVV10": [0.0, 0.0, 0.0], "optB88-vdW": [0.0, 0.0, 0.0], "RPBE": [0.0, 0.0, 0.0], "range": [0.0, 0.0, 0.0], "range_without_RPBE": [0.0, 0.0, 0.0]}}}, "in_rev-vdW-DF2": {"apart": {"Ir(acac)(CO)2*": "Ir to 5 Ir; C to 1 Ir (×3); O to 1 Ir", "Ir(CO)2*": "Ir to 5 Ir; C to 1 Ir", "acac*": "C to 1 Ir (×2); O to 1 Ir (×2)"}, "along_the_path": {"before": {"eV_against_the_top_on_the_structures_mesh": -0.05, "parting_Ir1–O15_Å": 2.31, "bonded": "Ir to 5 Ir; C to 1 Ir (×3); O to 1 Ir"}, "top": {"eV_against_the_top_on_the_structures_mesh": 0.0, "parting_Ir1–O15_Å": 2.85, "bonded": "Ir to 5 Ir; C to 1 Ir (×3); O to 1 Ir"}, "after": {"eV_against_the_top_on_the_structures_mesh": -0.01, "parting_Ir1–O15_Å": 3.29, "bonded": "Ir to 5 Ir; C to 1 Ir (×3); O to 1 Ir"}}, "at_the_top": {"bonds_to_the_slab_Å": {"Ir1–Ir(s)": [2.67, 2.7, 2.71, 2.79, 2.79], "C6–Ir(s)": [2.32], "O7–Ir(s)": [1.98], "C8–Ir(s)": [2.17], "C16–Ir(s)": [2.0]}, "own_bonds_Å": {"C2–C6": 1.5, "C6–O7": 1.35, "C6–C8": 1.45, "C8–C10": 1.48, "C10–C11": 1.51, "C10–O15": 1.23, "Ir1–C16": 2.08, "C16–O17": 1.18, "Ir1–C18": 1.86, "C18–O19": 1.15}, "bader_charge_e": -0.47, "bader_charges_e": {"Ir1": 0.31, "C2": 0.03, "C6": 0.55, "O7": -0.96, "C8": -0.13, "C10": 0.94, "C11": -0.01, "O15": -1.09, "C16": 0.8, "O17": -1.06, "C18": 0.99, "O19": -1.09}, "work_function_eV": {"clean": 5.53, "with_it": 5.43}, "d_band_centre_of_the_bonded_atoms_when_clean_eV": -2.05, "largest_move_of_a_slab_atom_Å": 0.11, "wavenumbers_cm-1": "42i 40 45 61 73 77 83 85 91 102 110 125 160 193 210 213 310 318 321 362 381 404 418 455 475 480 497 554 601 605 817 860 880 963 980 989 996 1126 1158 1255 1326 1344 1371 1399 1405 1415 1419 1597 1793 1997 2917 2921 2983 2997 3028 3037 3045", "structure_Å": "Ir1 0.00 0.00 0.91; C2 6.44 1.97 2.35; H3 7.18 1.49 1.70; H4 6.53 3.06 2.26; H5 6.66 1.68 3.39; C6 5.05 1.50 2.02; O7 4.92 0.16 1.96; C8 3.93 2.38 2.24; H9 4.22 3.37 2.61; C10 2.54 2.00 2.58; C11 1.58 3.12 2.91; H12 2.07 4.09 3.05; H13 0.85 3.22 2.08; H14 1.00 2.85 3.81; O15 2.16 0.83 2.59; C16 -1.51 1.08 1.86; O17 -1.60 1.52 2.95; C18 0.42 -1.21 2.26; O19 0.68 -1.99 3.07; Ir(s) 0.37 -1.25 -1.42; Ir(s) -0.18 1.47 -1.36; Ir(s) 2.22 0.55 -0.67; Ir(s) -1.89 -1.71 0.01; Ir(s) -2.47 1.02 0.11; Ir(s) 4.13 2.38 0.08; Ir(s) 4.63 -0.35 0.07"}}, "notes": ["Whatever has over nine atoms other than H is in a wider cell than the rest. Each energy is taken against its own cell's clean slab.", "In RPBE the top lies below the reactants or the products, so the barrier is only the rise to the higher of those."], "run_times": ["a search for a fragment's poses with the learned potential PET-MAD (139 atoms): 2,344 s on 16 vCPUs (Intel Xeon).", "a search for a step's saddles with the learned potential PET-MAD (139 atoms): 1,963 s on 16 vCPUs (AMD EPYC).", "rev-vdW-DF2 search for a saddle and its ends in our DFT code, with the learned potential PET-MAD choosing the steps (139 atoms): 5,576 s on 16 vCPUs (Intel Xeon).", "rev-vdW-DF2 relaxation of a slab in our DFT code (120 atoms): 117 s on 16 vCPUs (AMD EPYC).", "rev-vdW-DF2 single point on a slab in our DFT code, with a search for lower electronic states, 3 runs (120 to 139 atoms): 104 to 699 s each on 16 vCPUs (AMD EPYC).", "r²SCAN+rVV10 single point on a slab in our DFT code, with a search for lower electronic states, 2 runs (120 to 139 atoms): 311 to 334 s each on 16 vCPUs (AMD EPYC).", "optB88-vdW single point on a slab in our DFT code, with a search for lower electronic states, 2 runs (120 to 139 atoms): 120 to 165 s each on 16 vCPUs (AMD EPYC, Intel Xeon).", "RPBE single point on a slab in our DFT code, with a search for lower electronic states, 2 runs (120 to 139 atoms): 76 to 101 s each on 16 vCPUs (AMD EPYC).", "searches for saddles and their ends with a learned potential, and not DFT (139 atoms): 50 s on one shared H100.", "rev-vdW-DF2 force constants of an adsorbate by finite differences in our DFT code, 4 runs (139 atoms): 1,444 to 2,429 s each on 16 vCPUs (AMD EPYC, Intel Xeon)."]}